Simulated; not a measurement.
{"formula": "AgTiF5", "space_group": "Immm", "property": "elastic stiffness", "method": {"name": "r²SCAN, from the stresses under small strains with the atoms relaxed, at 0 K", "program": "dft", "known_error": "In our tests of r²SCAN on semiconductors and insulators without moments, the bulk modulus was typically 6% from the measured one (167 crystals), and the shear modulus 4%, mostly too high (57)."}, "notes": ["The remaining notes are on the crystal's structure and ground state.", "r²SCAN puts Cu's and Ag's filled d levels too high, so such a compound's gap is typically 1 to 2 eV too narrow, and can close."], "caution": "Some of these results are doubtful; see the notes after them.", "values": {"bulk_modulus_GPa": null, "shear_modulus_GPa": null, "young_modulus_GPa": null, "poisson_ratio": null, "elastically_stable": null, "elastic_constants_GPa": null, "density_g_per_cm3": 3.77}, "structure": {"cell": {"a": 3.897, "b": 6.775, "c": 8.36}, "sites": [["Ag", "2a", 0, 0, 0], ["Ti", "2c", 0.5, 0.5, 0], ["F", "2d", 0.5, 0, 0.5], ["F", "4h", 0, 0.274, 0.5], ["F", "4i", 0, 0, 0.281]], "relaxed_in": "r²SCAN", "starting_structure": "a calculated one from the Alexandria database"}, "ground_state": {"method": "r²SCAN", "program": "dft", "energy_above_hull_meV_per_atom": 5, "magnetic_order": "none"}, "notes_on_the_results": {"notes": ["A strain of about 1% moves atoms by up to 0.22 Å, too far for the stresses to be taken as linear in it, so there are no reliable elastic constants. The crystal is very soft along that motion, or unstable. Atoms of the site F3, counting that element's sites in the structure's order, move furthest, one of them roughly along b, under the strain ε₁ = −1%, ε₄ = −1.5% (x along a and y in the plane of a and b).", "A linear fit to the stresses all the same gives, in GPa, C₁₁ = 172, C₁₂ = 27.9, C₁₃ = 7.5, C₂₂ = 55.1, C₂₃ = 25.2, C₃₃ = 111, C₄₄ = −3.6, C₅₅ = 1.3, C₆₆ = 21.5 (atoms relaxed under strains of about 1%, x along a and y in the plane of a and b). By those the crystal would be mechanically unstable. These numbers may be far off, and don't count as results."]}, "run_times": {"this_property": ["r²SCAN relaxation in a fixed cell for the elastic constants, 6 runs (7 atoms, 192 k-points): from 8 s (4 steps) to 12 s (7 steps) on 16 vCPUs (AMD EPYC), summing to 59 s."]}}